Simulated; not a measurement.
{"formula": "Sr2YCu2GaO7", "space_group": "Ima2", "property": "spontaneous polarisation and its reversal", "method": {"name": "r²SCAN, by the Berry phase along a path from a relaxed non-polar structure, at 0 K", "program": "The DFT code, with our own scripts for that structure, the path, the branch and the barrier", "known_error": "In our tests on 22 ferroelectric phases, the polarisation at 0 K was typically 28% from the one measured at finite temperature and usually too high, by half or more in all five with barriers under 5 meV per atom. At worst it was 6.6 times the measured one in SrBi₂Ta₂O₉ and 3.5 times in Sn₂P₂S₆, or 1.9 and 2.3 times other published values, which we took up only after seeing those misses. No measurement tests the barrier or the field."}, "notes": ["The polarisation is the change from the reference, a non-polar structure halfway to the reversed crystal, on the one branch that the Berry phase follows over 6 points of a path from there to the crystal, which are interpolated and not relaxed. It is the charge that this route carries, and one that moves other atoms, or turns whole molecules, can give another size or the opposite sign.", "The reference was relaxed with its symmetry held, and is given with its own axes, origin and order of sites.", "The shifts of the crystal's sites run from the reference to the crystal, and are measured from the mean of the O atoms.", "The reference is the top of the path. Another route could be easier.", "The ideal field comes from the path's steepest slope of the energy against the polarisation, with the whole crystal turning over at once. Real crystals switch at far lower fields, by moving the walls between domains, if they don't break down first.", "The remaining notes are on the crystal's structure and ground state.", "r²SCAN can choose the wrong magnetic order, or give one to a crystal that really has none."], "caution": "The crystal's structure or ground state is in some doubt; see the notes after the results.", "structure": {"cell": {"a": 22.901, "b": 5.462, "c": 5.369}, "sites": [["Sr", "8c", 0.1508, 0.0151, 0], ["Y", "4a", 0, 0, 0.0025], ["Cu", "8c", 0.0713, 0.5007, 0.0029], ["Ga", "4b", 0.25, 0.5699, 0.96], ["O", "4b", 0.25, 0.617, 0.6096], ["O", "8c", 0.062, 0.2466, 0.2497], ["O", "8c", 0.0644, 0.7474, 0.2556], ["O", "8c", 0.176, 0.0416, 0.5241]], "relaxed_in": "r²SCAN", "starting_structure": "a calculated one from the Materials Project"}, "values": {"spontaneous_polarisation_μC_per_cm2": 22.9, "switching_barrier_upper_bound_meV_per_atom": 42.7, "polar_well_depth_upper_bound_meV_per_atom": 42.7, "ideal_switching_field_upper_bound_MV_per_cm": 36.2, "its_components_along_the_axes_μC_per_cm2": {"c": -22.9}, "quanta_between_branches_μC_per_cm2": {"c": 25.6}, "shifts_along_the_polarisation_Å": {"Sr": 0.13, "Y": 0.12, "Cu": 0.11, "Ga": 0.34, "O1": -0.46, "O2": 0.13, "O3": 0.1, "O4": 0.0}, "reference_band_gap_eV": 0.43, "reference_energy_above_the_crystal_meV_per_atom": 42.7, "reference_structure": {"space_group": "Imma", "cell": {"a": 5.326, "b": 23.069, "c": 5.474}, "sites": [["Sr", "8h", 0, 0.1504, 0.0153], ["Y", "4a", 0, 0, 0], ["Cu", "8h", 0, 0.0705, 0.5009], ["Ga", "4e", 0, 0.25, 0.5707], ["O", "4e", 0, 0.25, 0.9046], ["O", "8g", 0.25, 0.0618, 0.25], ["O", "8g", 0.25, 0.5636, 0.25], ["O", "8h", 0, 0.1757, 0.4643]]}}, "ground_state": {"method": "r²SCAN", "program": "dft", "energy_above_hull_meV_per_atom": 0, "magnetic_order": "antiferromagnetic"}, "notes_on_the_results": {"notes": ["The path has a gap at every point that was calculated.", "Another reference, in space group P4/mmm, lies 124 meV per atom above the crystal. Its unrelaxed path's barrier is 124 meV per atom. It gives the same polarisation.", "The remaining notes are on the crystal's structure and ground state.", "Without a U, the gap in r²SCAN of a compound with moments on an open d shell can be several times too narrow."]}, "run_times": {"this_property": ["r²SCAN relaxation, 3 runs (26 atoms, spin-polarised): from 19 s (147 k-points, 2 steps) to 71 s (64 k-points, 7 steps) on 16 vCPUs (AMD EPYC), summing to 2.3 min.", "r²SCAN single point (26 atoms, 147 k-points, spin-polarised): 33 s on 16 vCPUs (AMD EPYC).", "r²SCAN single point with band energies, 11 runs (26 atoms, 147 k-points, spin-polarised): from 30 s (bands at 45 k-points) to 80 s (bands at 63 k-points) on 16 vCPUs (AMD EPYC), summing to 8.8 min.", "r²SCAN single point with Berry-phase polarisation, 12 runs (26 atoms, 5×5×5 k-mesh, spin-polarised): 1.7 to 3.7 min each on 16 vCPUs (AMD EPYC), summing to 36 min.", "Together these used 13 vCPU-hours."]}}